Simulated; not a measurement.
{"formula": "K2NaPaBr8", "space_group": "P2/m", "property": "relaxed structure and formation energy", "method": {"name": "r²SCAN+rVV10", "program": "dft", "known_error": "On compounds of Pa to Cm in our tests, with or without rVV10, it missed over 50 measured formation enthalpies by 0.07 to 0.08 eV per atom and 147 volumes by 2.2% on average. Its competing phases and elements may have used any of our builds. Put on one zero, their energies agreed within 0.13 meV per atom in nine of ten, but about one magnetic run in fifty ended in another state."}, "notes": ["The values with spin–orbit coupling rest on a further run, with no atom moved. All the others leave it out. With Pa to Cm we haven't tested the coupling's effect on the formation energy against measurement, and it can differ much between functionals and between programs.", "The hull is built from a list of measured and predicted phases of these elements, in the same method. Most of those were relaxed by a learned potential and then loosely by DFT, which in a few left the potential's cell as it was.", "In our tests the cohesive energies of Th to Cm missed by up to 1 eV per atom.", "A label such as Br1 counts that element's sites, in the structure's order.", "Our list of phases has no other structure of this formula, so none was compared.", "Few compounds of Pa have been made, so a missing competing phase is likelier than usual.", "Protactinium has no stable isotope, so this crystal is radioactive.", "Where empty 5f levels set the gap, that in r²SCAN+rVV10 can be far narrower than a hybrid functional's, and we haven't tested it against measurement.", "With spin–orbit coupling a gap in r²SCAN+rVV10 is usually too narrow, so it needn't be nearer the real one than the gap without."], "values": {"formation_energy_eV_per_atom": -1.682, "energy_above_hull_meV_per_atom": 81, "cohesive_energy_eV_per_atom": 3.49, "band_gap_eV": 1.06, "gap_is_direct": true, "least_direct_gap_eV": 1.06, "density_g_per_cm3": 3.59, "volume_Å3_per_atom": 37.41, "magnetic_order": "none", "formation_energy_with_spin_orbit_eV_per_atom": -1.687, "band_gap_with_spin_orbit_eV": 0.87, "least_direct_gap_with_spin_orbit_eV": 0.89, "dimensions_of_bonding": 3, "is_polar": false, "nearest_neighbours_Å": {"Na–Br": 2.7, "Pa–Br": 2.7, "K–Br": 3.09}, "neighbours": {"K": "6 Br (2 at 3.09, 2 at 3.33 and 2 at 3.35 Å) [KBr₆ octahedron, angles 77 to 108°]", "Na": "6 Br (2 at 2.70 and 4 at 3.25 Å, the nearest two 180° apart) [NaBr₆ octahedron, uneven bonds, angles 71 to 109°]", "Pa": "6 Br (4 at 2.70 and 2 at 2.73 Å) [PaBr₆ octahedron]", "Br1": "1 Na at 2.70 Å and 2 K at 3.09 Å", "Br2": "1 Pa at 2.73 Å and 2 K at 3.35 Å", "Br3": "1 Pa at 2.70 Å, 1 Na at 3.25 Å and 1 K at 3.33 Å"}, "lowest_mixture_of_other_formulas": [{"formula": "KPaBr6", "space_group": "C2/m", "share_of_atoms": 0.667, "formation_energy_eV_per_atom": -1.699, "structure_is_from": "Alexandria"}, {"formula": "KBr", "space_group": "Fm-3m", "share_of_atoms": 0.167, "formation_energy_eV_per_atom": -1.979, "structure_is_from": "the Materials Project"}, {"formula": "NaBr", "space_group": "Fm-3m", "share_of_atoms": 0.167, "formation_energy_eV_per_atom": -1.8, "structure_is_from": "the Materials Project"}], "energy_above_that_mixture_meV_per_atom": 81}, "structure": {"cell": {"a": 6.435, "b": 9.164, "c": 7.613, "beta": 91.19}, "sites": [["K", "2i", 0, 0.2317, 0], ["Na", "1g", 0.5, 0, 0.5], ["Pa", "1h", 0.5, 0.5, 0.5], ["Br", "2m", 0.2445, 0, 0.2136], ["Br", "2n", 0.2754, 0.5, 0.1915], ["Br", "4o", 0.2537, 0.2888, 0.6296]], "relaxed_in": "r²SCAN+rVV10", "before_relaxation": {"source": "a calculated one from the Alexandria database", "space_group": "P2/m", "cell": {"a": 7.002, "b": 9.934, "c": 7.449, "beta": 94.99}, "sites": [["K", "2i", 0, 0.2264, 0], ["Na", "1g", 0.5, 0, 0.5], ["Pa", "1h", 0.5, 0.5, 0.5], ["Br", "2m", 0.2444, 0, 0.2037], ["Br", "2n", 0.2671, 0.5, 0.184], ["Br", "4o", 0.2806, 0.3048, 0.6336]]}}, "notes_on_the_results": {"notes": ["DFT reaches this structure both by itself and after a learned potential has taken the relaxation's first steps. No distortion of lower symmetry was looked for, except any that an order of spins or orbitals brings, so the crystal may be unstable against one.", "Through its 6 Br, Na shares edges with 2 Pa. Through its 6 Br, Pa shares edges with 2 Na. That count leaves out K.", "The formation energy is relative to bcc K, bcc Na, tetragonal Pa and solid Br₂.", "No moments survive from a start with parallel spins.", "The band gap is direct, at the zone-boundary point k = (0.5, 0.5, −0.5). The conduction bands are as low at the zone-boundary point k = (0.5, 0, −0.5), to within 0.01 eV. Here k is in the reciprocal axes of the conventional cell."]}, "run_times": {"relaxation_and_ground_state": ["The learned potential PET-MAD, first guess at the structure, which DFT may not use (12 atoms): 21 s on 4 vCPUs (AMD EPYC).", "r²SCAN+rVV10 single point, 3 runs (12 atoms): from 5 s (16 k-points) to 12 s (24 k-points, spin-polarised) on 4 vCPUs (AMD EPYC), summing to 29 s.", "r²SCAN+rVV10 relaxation, 4 runs (12 atoms): from 7 s (54 k-points, 2 steps) to 25 s (45 k-points, 10 steps) on 16 vCPUs, summing to 53 s.", "r²SCAN+rVV10 relaxation (12 atoms, 12 k-points, 6 steps): 11 s on 4 vCPUs (AMD EPYC).", "r²SCAN+rVV10 single point with band energies, 3 runs (12 atoms, 24 k-points): from 6 s (bands at 77 k-points) to 8 s (bands at 20 k-points) on 16 vCPUs, summing to 22 s.", "r²SCAN+rVV10+SOC single point with band energies, 2 runs (12 atoms, 16 k-points): 11 s (bands at 13 k-points) and 11 s (with a search for the band edges over many further k-points) on 16 vCPUs (Intel Xeon).", "Together these used 30 vCPU-minutes."]}}